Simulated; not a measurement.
{"formula": "Ca4RuN4", "space_group": "P-1", "property": "spin–orbit splittings at the band edges", "method": {"name": "r²SCAN with spin–orbit coupling", "program": "dft", "known_error": "In our tests on 11 semiconductors with no atom heavier than tellurium, r²SCAN's split-off energies were typically 5% under the measured ones (in Carrier and Wei, arXiv:cond-mat/0403409), while its gaps are usually too narrow, and its spin splittings have had only one test against measurement (Sakano et al., arXiv:1205.3005)."}, "notes": ["The bands, and so the gap, were made self-consistent with spin–orbit coupling, with no atom moved.", "The crystal has an inversion, which with time reversal keeps every level twofold, so no band's spins are split.", "Coordinates of k are in the reciprocal axes of the conventional cell."], "caution": "The crystal's structure or ground state is in some doubt; see the notes after the results.", "values": {"r²SCAN_gap_without_the_coupling_eV": 0.09, "r²SCAN_gap_with_the_coupling_eV": 0.1, "valence_top_at": "near k = (0.39, 0.36, −0.03)", "conduction_bottom_at": "near k = (0, 0.49, −0.49)", "valence_spin_splitting_meV": 0, "valence_spin_splitting_coefficient_α_eV_Å": 0, "conduction_spin_splitting_meV": 0, "conduction_spin_splitting_coefficient_α_eV_Å": 0}, "structure": {"cell": {"a": 6.022, "b": 6.035, "c": 8.573, "alpha": 87.48, "beta": 70.16, "gamma": 69.34}, "sites": [["Ca", "2i", 0.0612, 0.2338, 0.4317], ["Ca", "2i", 0.1908, 0.2265, 0.0192], ["Ca", "2i", 0.2689, 0.7166, 0.1533], ["Ca", "2i", 0.4289, 0.2926, 0.6209], ["Ru", "2i", 0.382, 0.8003, 0.7564], ["N", "2i", 0.1708, -0.0002, 0.6614], ["N", "2i", 0.2695, 0.554, 0.8907], ["N", "2i", 0.3008, 0.4828, 0.3829], ["N", "2i", 0.4206, 0.0232, 0.2018]], "relaxed_in": "r²SCAN", "starting_structure": "a calculated one from the Materials Project"}, "ground_state": {"method": "r²SCAN", "program": "dft", "energy_above_hull_meV_per_atom": 95, "magnetic_order": "none"}, "notes_on_the_results": {"notes": ["Without the coupling, neither edge is a threefold level that lies clear of the other bands, so no split-off energy is given.", "The remaining notes are on the crystal's structure and ground state.", "In r²SCAN, a gap as narrow as this crystal's is often half the real one, or less."]}, "run_times": {"this_property": ["r²SCAN+SOC single point with band energies (18 atoms, 60 k-points, with a search for the band edges over many further k-points): 30 s on 16 vCPUs (AMD EPYC)."]}}